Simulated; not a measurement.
{"formula": "InAlP2", "space_group": "I-42d", "property": "an insulator's gap by self-consistent GW, the same whatever the starting functional", "method": {"name": "QSGW, starting from the crystal as relaxed in r²SCAN", "program": "VASP 6.6.1; our DFT code", "as_run": ["QSGW, by VASP on top of our DFT code's G₀W₀, on the structure that r²SCAN relaxed in our DFT code, without spin–orbit coupling or phonons. Starting from HSE06, the levels and orbitals are iterated in both G and the screening."], "by_quantity": ["band gap, least direct gap: QSGW"], "in_general": "Quasiparticle self-consistent GW iterates the levels and orbitals until they reproduce themselves, so it doesn't depend on the starting functional. Its screening lacks the attraction between electrons and holes and is too weak, so its gaps were 0.55 eV wider than measured ones on average over 154 crystals (Großmann and colleagues, 2025). Spin–orbit coupling and phonons, which both narrow gaps, are left out. Our DFT code calculates the first step and VASP the further cycles. Our own scripts extrapolate the first step in plane waves and k-points, add the cycles' change, corrected for their coarse mesh, and interpolate onto denser bands.", "caveats": ["The real crystal is zinc blende with In and Al at random. This is an ordered model of it, of the chalcopyrite type."]}, "notes": ["QSGW, by VASP on top of our DFT code's G₀W₀, on the structure that r²SCAN relaxed in our DFT code, without spin–orbit coupling or phonons. Starting from HSE06, the levels and orbitals are iterated in both G and the screening."], "structure": {"cell": {"a": 5.691, "c": 11.327}, "sites": [["In", "4a", 0, 0, 0], ["Al", "4b", 0, 0, 0.5], ["P", "8d", 0.2773, 0.25, 0.125]], "relaxed_in": "r²SCAN", "starting_structure": "a calculated one from the Alexandria database"}, "values": {"band_gap_by_QSGW_in_eV": 2.8, "least_direct_gap_by_QSGW_in_eV": 2.8}, "notes_on_the_results": {"notes": ["Band gap by QSGW: 2.80 eV, direct, at Γ.", "Between the two edge states HSE06 gives a gap of 2.35 eV, one step of GW from it gives 2.69 and QSGW gives 2.80.", "Spin–orbit coupling changes r²SCAN's gap by under 0.02 eV, which isn't included."], "on_the_method": {"caveats": ["The numerical error is about ±0.15 eV, its largest part from the cycles' basis."], "uncertainty_of_the_calculation": {"band gap": "0.15 eV"}}}, "run_times": {"this_calculation": ["Our DFT code, G₀W₀@HSE06 quasiparticle energies with their ground state, 2 runs (8 atoms, 442 bands, 100 eV screening cutoff): 37 s (16 k-points) and 68 s (32 k-points) on 4 vCPUs (AMD EPYC).", "Our DFT code, G₀W₀@HSE06 quasiparticle energies with their ground state (8 atoms, 108 k-points, 442 bands, 100 eV screening cutoff): 71 s on 16 vCPUs (AMD EPYC).", "Our DFT code, G₀W₀@r²SCAN quasiparticle energies with their ground state, 4 runs (8 atoms, 4 k-points): from 11 s (442 bands, 100 eV screening cutoff) to 67 s (1,788 bands, 260 eV screening cutoff) on 4 vCPUs (AMD EPYC), summing to 2.1 min.", "Our DFT code, r²SCAN single point with band energies, 2 runs (8 atoms, 75 k-points): 5 s (bands at 17 k-points) and 7 s (bands at 5 k-points) on 4 vCPUs (AMD EPYC).", "Our DFT code, r²SCAN+SOC single point with band energies (8 atoms, 75 k-points, with a search for the band edges over many further k-points): 10 s on 16 vCPUs (AMD EPYC)."]}}